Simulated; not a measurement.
{"formula": "Co2ZnAl", "space_group": "Fm-3m", "property": "orbital make-up of the electronic states", "method": {"name": "r²SCAN, with Löwdin's projections of the states", "program": "our DFT code", "known_error": "In our tests on 61 crystals, our DFT code and VASP agreed within 0.05 eV on a centre and 1 point on a share nine times in ten, but another choice of orbitals often changes a share by 10 to 60% of itself, and typically moves a centre by 0.1 eV, or by 0.3 for an early metal's d and 0.7 for a metal's p."}, "notes": ["Our DFT code projects the states on free atoms' orbitals, made orthogonal by Löwdin's method, and our own script averages over energy, so counts and shares are approximate.", "A shell's centre is the mean energy of the middle 80% of its filled states, over all its element's atoms, and its marks are the means around their 10% and 90% points. Its count includes its share of the bonds, so a formally empty shell has one too.", "In our tests against measurement (in arXiv:1505.05245 and arXiv:2007.11150), r²SCAN put the d states of Zn and Cd 1.6 to 3.2 eV too high.", "Energies are from the Fermi level, and states are counted down to −12 eV, or −17 for Zn 3d and Al 3p. A shell may have gaps between its marks, so its centre is a mean and needn't be a level. Weight in a distant band can pull a mark far out, and the centre too.", "Densities of states are of both spins, and are converged to about 5%, except beside narrow peaks and in dips. Those at the Fermi level are averaged over about 0.1 eV, so beside a steep edge they take in its tail.", "The rest of the states lies in shells that aren't named, such as most elements' outer s, or in no orbital, as between the atoms. Most metals' empty p shells aren't projected on, so their neighbours' counts and shares take in part of that weight.", "The remaining notes are on the crystal's structure and ground state.", "r²SCAN puts the magnetic metals Cr, Fe and Co too low in energy beside many of their compounds, so one that has been made can seem unstable, most of all where that element is among its competing phases.", "r²SCAN can give a metal moments that are too large, or that the real one lacks, and can choose the wrong order."], "structure": {"cell": {"a": 5.685}, "sites": [["Co", "8c", 0.25, 0.25, 0.25], ["Zn", "4a", 0, 0, 0], ["Al", "4b", 0.5, 0.5, 0.5]], "relaxed_in": "r²SCAN", "starting_structure": "a calculated one from the Alexandria database"}, "values": {"filled_shells": {"Co 3d": {"electrons_per_atom": 8.1, "centre_eV": -1.6, "lower_mark_eV": -3.5, "upper_mark_eV": -0.6}, "Zn 3d": {"electrons_per_atom": 9.9, "centre_eV": -7.28, "lower_mark_eV": -7.6, "upper_mark_eV": -6.5}, "Al 3p": {"electrons_per_atom": 2.7, "centre_eV": -3.94, "lower_mark_eV": -7.7, "upper_mark_eV": -1.4}}, "states_at_the_fermi_level_per_eV_per_atom": 0.31, "mean_states_per_eV_per_atom_in_ranges_from_the_fermi_level": {"−1.5 to 0 eV": 1.56, "−0.3 to 0 eV": 0.37, "0 to 0.3 eV": 0.3, "0 to 1.5 eV": 0.44}, "shares_at_the_fermi_level_percent": {"Co 3d": 73, "Al 3p": 12, "Zn 3d": 2, "the rest": 13}, "states_at_the_fermi_level_per_eV_per_atom_of_its_element": {"Co 3d": 0.46, "Zn 3d": 0.02, "Al 3p": 0.15}}, "ground_state": {"method": "r²SCAN", "program": "our DFT code", "energy_above_hull_meV_per_atom": 96, "magnetic_order": "antiferromagnetic"}, "notes_on_the_results": {"notes": ["Within 1.5 eV of the Fermi level the density of states, per eV and atom and averaged over about 0.1 eV, is highest (2.40) at −1.10 eV. It stays above half of that from −1.68 to −0.43 eV, which reaches beyond those 1.5 eV. Within 1.5 eV of the Fermi level it is lowest (0.30) at +0.20 eV."]}, "run_times": {"this_property": ["Our DFT code, r²SCAN single point with density of states (8 atoms, 10×10×10 k-mesh, 19×19×19 k-mesh for the density of states, spin-polarised): 65 s on 16 vCPUs (Intel Xeon)."]}}